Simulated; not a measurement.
{"formula": "Sr2DyNbO6", "space_group": "P2_1/c", "property": "point defect", "of": {"defect": "O vacancy", "site": ["O", "4e", 0.1837, 0.0243, 0.2654]}, "method": {"name": "HSE06 supercell at one k-point, with the atoms held where r²SCAN left them after a search in PBEsol, and corrected for its size", "program": "VASP 6.6.1, with our DFT code for the band gap and the permittivities, and pydefect 0.10.1 for the correction", "known_error": "Seven anion vacancies' levels were 0.5 eV from measured ones on average."}, "notes": ["Charges from +2 to 0 were calculated, in a supercell of 80 atoms whose images lie 11.6 Å apart. There, at one mean-value k-point, away from Γ, VASP relaxed nine defect structures with PBEsol, and then, with r²SCAN, the best at each charge that the defect held. A relaxation stops, often at its first step in the second functional, once it is predicted to gain under 4 meV more in the first or 8 meV in the second, and that gain is counted. One that runs out of steps may have up to 50 meV left. The size correction (after Kumagai and Oba) uses a static permittivity of 29 to 35 by axis. Of three sites it is on the one that is lowest at a charge of +2, by 0.02 and 0.10 eV in PBEsol. Its other charges were started only there, and on another site its levels may differ.", "In such a compound of Nb, HSE06's gap may be too wide as well as too narrow, and the levels' depths err with it.", "The remaining notes are on the crystal's structure and ground state.", "Dy is calculated as trivalent, with its 4f electrons held in the core, so their moment and levels are left out. Its PAW file is pslibrary's, regenerated with an added f projector that was set by agreement with VASP.", "The gap in r²SCAN is usually too narrow, but the 4f levels that are left out, above all Pr's and Tb's, can really lie inside a wide gap, and make the real one narrower still."], "caution": "Some of these results are doubtful; see the notes after them.", "structure": {"cell": {"a": 5.806, "b": 5.887, "c": 10.067, "beta": 125.01}, "sites": [["Sr", "4e", 0.2583, 0.0375, 0.7496], ["Dy", "2a", 0, 0, 0], ["Nb", "2d", 0.5, 0, 0.5], ["O", "4e", 0.1837, 0.0243, 0.2654], ["O", "4e", 0.2676, 0.6968, 0.0416], ["O", "4e", 0.351, 0.2253, 0.0453]], "relaxed_in": "r²SCAN", "starting_structure": "a calculated one from the Open Quantum Materials Database"}, "values": {"host_band_gap_eV": 4.87, "stable_charges": [2, 1, 0], "further_charges_may_be_stable": true, "transition_levels": [{"charges": "+2/+1", "above_valence_band_eV": 3.62, "below_conduction_band_eV": 1.25}, {"charges": "+1/0", "above_valence_band_eV": 4.37, "below_conduction_band_eV": 0.5}]}, "ground_state": {"method": "r²SCAN", "program": "our DFT code", "energy_above_hull_meV_per_atom": 0, "magnetic_order_without_4f_moments": "none"}, "notes_on_the_results": {"notes": ["VASP then ran HSE06 on three of the defect's structures and on the perfect cell, with the atoms held. Those are the states that were stable in r²SCAN or might become so, and the hybrid hasn't tested any other charge. The valence-band top is the perfect cell's highest level, moved by r²SCAN's step from its k-point to the true top, and the gap of 4.9 eV is HSE06's by our DFT code. The 4f electrons of Dy are held in the core, so any band edge, level or trapping that they would bring is left out.", "As the Fermi level rises through the gap, the defect's charge goes from +2 to +1, then 0. (+2/+1) lies 3.62 eV above the valence-band top and 1.25 eV below the conduction-band bottom. (+1/0) lies 4.37 eV above the valence-band top and 0.50 eV below the conduction-band bottom. No negative state was found to be stable in the gap.", "Counting from the valence-band top, the study from r²SCAN's energies, in the same gap, has (+2/+1) at 3.54 eV; (+1/0) at 4.37 eV.", "At a charge of +2, its nearest Nb (at first 2.00 Å away) moves about 0.25 Å outwards, and its nearest Dy (at first 2.24 Å away) moves about 0.2 Å outwards. At a charge of +1, with one unpaired electron and 58% of the atoms' spin on one Nb and one Dy, its nearest Nb (at first 2.00 Å away) moves about 0.1 Å outwards, and its nearest Dy (at first 2.24 Å away) moves about 0.1 Å outwards. At a charge of 0, its nearest Nb (at first 2.00 Å away) moves by under 0.05 Å on average, and its nearest Dy (at first 2.24 Å away) moves by under 0.05 Å on average.", "No run was made at a negative charge, since the search stops where PBEsol shows no level of the defect's own for more electrons, so such a state isn't ruled out."]}, "run_times": {"this_property": ["Our DFT code, r²SCAN single point (20 atoms, 36 k-points): 15 s on 4 vCPUs (AMD EPYC).", "Our DFT code, HSE06 single point with band energies (20 atoms, 24 k-points, bands at 5 k-points): 1.9 min on 16 vCPUs (AMD EPYC).", "Our DFT code, r²SCAN single point with band energies (20 atoms, 64 k-points, bands at 4 k-points): 21 s on 4 vCPUs (AMD EPYC).", "Our DFT code, r²SCAN DFPT Γ-point phonons, permittivity and Born charges with their ground state (20 atoms, 36 k-points, 144-point k-mesh for the field's response in a reduced basis): 8.5 min on 16 vCPUs (AMD EPYC).", "pydefect, finite-size charge corrections, 10 runs: 2 to 3 s each on 4 vCPUs (AMD EPYC), summing to 22 s.", "Its runs, timed or not, include those on the perfect crystal, and the semilocal search for the defect's structures."]}}